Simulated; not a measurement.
{"formula": "RbCeSe2", "space_group": "R-3m", "property": "band gap and magnetic moments under pressure", "method": {"name": "r²SCAN+rVV10, from cells of slightly less and more volume with the shape and atoms relaxed, at 0 K", "program": "dft", "known_error": "In our tests of r²SCAN on nine mostly stiff crystals without moments, the gap's dE/d ln V was on average 1.0 eV from the measured one and its dE/dP 7 meV per GPa, though a soft crystal's error per GPa can be many times that, and those tests say nothing of a magnet's slopes."}, "notes": ["The remaining notes are on the crystal's structure and ground state.", "r²SCAN leaves the 4f electron of trivalent Ce at the Fermi level, which can make an insulator a metal. A partly filled 4f shell has several states in r²SCAN, and a calculation can end in one that is up to 0.1 eV per atom above the lowest.", "r²SCAN+rVV10 can choose the wrong magnetic order, or give one to a crystal that really has none."], "caution": "Some of these results are doubtful; see the notes after them.", "values": {"gap_slope_with_pressure_meV_per_GPa": -13.3, "gap_slope_with_log_volume_eV": 0.49, "least_direct_gap_slope_with_log_volume_eV": 0.49, "log_moment_slope_with_log_volume": 0.09, "hydrostatic_bulk_modulus_GPa": 36.8}, "structure": {"cell": {"a": 4.394, "c": 23.62}, "sites": [["Rb", "3a", 0, 0, 0], ["Ce", "3b", 0, 0, 0.5], ["Se", "6c", 0, 0, 0.2343]], "relaxed_in": "r²SCAN+rVV10", "starting_structure": "a measured one from the Crystallography Open Database"}, "ground_state": {"method": "r²SCAN+rVV10", "program": "dft", "energy_above_hull_meV_per_atom": 0, "band_gap_eV": 0.99, "magnetic_order": "antiferromagnetic", "kind_of_order_is_decided_in_this_method": false}, "notes_on_the_results": {"notes": ["With 2% less and more volume (steps of 0.02 in ln V), and the shape and atoms relaxed, in the same magnetic order, the pressure changes by +0.77 and −0.70 GPa, which is a bulk modulus of 36.8 GPa. Each 1% of volume changes a by 0.30% and c by 0.40%.", "The r²SCAN+rVV10 gap changes by −10 meV when squeezed and by +9 meV when stretched, so dE/d ln V is 0.49 eV and dE/dP is −13.3 meV per GPa.", "The gap stays direct, so the least direct gap has nearly the same slope.", "The integral of the spin density's size, which is 0.28 μB per atom, changes by −0.18% when squeezed and by +0.17% when stretched, so d ln m/d ln V is 0.09.", "A slope of under 1 eV in the volume is within the method's error, so even its sign is unsure.", "The remaining notes are on the crystal's structure and ground state.", "The magnetic order is undecided, since the lowest states are too close to rank with confidence.", "Beside the open 4f shell of trivalent Ce, the gap in r²SCAN+rVV10 usually opens at the 4f levels, and one of this size was typically a third of HSE06's in our tests."]}, "run_times": {"this_property": ["r²SCAN+rVV10 relaxation in a fixed cell, 7 runs (8 atoms, 162 k-points, spin-polarised): from 40 s (1 step) to 1.7 min (3 steps) on 16 vCPUs (AMD EPYC), summing to 7.8 min.", "r²SCAN+rVV10 single point with band energies, 3 runs (8 atoms, 162 k-points, bands at 46 k-points, spin-polarised): 29 to 34 s each on 16 vCPUs (AMD EPYC), summing to 93 s.", "Together these used 2.5 vCPU-hours."]}}